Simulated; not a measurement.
{"formula": "PbMo2O5(SeO3)2", "space_group": "P-1", "property": "Bader charges", "method": {"name": "r²SCAN+rVV10, with Bader's analysis of the density", "program": "our DFT code", "known_error": "In our tests on over 100 crystals, our DFT code's and VASP's mean charges of an element differed by 0.01 e in the median, and by about 0.3 e at most, in perchlorates, where our DFT code's match a calculation with all the electrons."}, "notes": ["Sites are numbered by element in the order of the structure's list, and are given only where an element's atoms differ by 0.05 e or more.", "A Bader charge is not an oxidation state: in a salt it's usually smaller, and in an alloy it also counts how the atoms share the space.", "Our own script averages the atoms' charges, and gives any maximum of the density on a bond between two like atoms of a non-metal or metalloid to those atoms.", "The values leave out spin–orbit coupling.", "The remaining notes are on the crystal's structure and ground state.", "The gap in r²SCAN+rVV10 is typically 20 to 30% too narrow, by our tests."], "structure": {"cell": {"a": 7.771, "b": 8.207, "c": 8.835, "alpha": 83.03, "beta": 64.94, "gamma": 66.02}, "sites": [["Pb", "2i", 0.0826, 0.2223, 0.4711], ["Mo", "2i", 0.2259, 0.9652, 0.0466], ["Mo", "2i", 0.2331, 0.3721, 0.8038], ["Se", "2i", 0.2545, 0.5534, 0.1451], ["Se", "2i", 0.2686, 0.767, 0.6843], ["O", "2i", 0.0966, 0.5218, 0.0675], ["O", "2i", 0.105, 0.9036, 0.8692], ["O", "2i", 0.1181, 0.7823, 0.1911], ["O", "2i", 0.1393, 0.6276, 0.7197], ["O", "2i", 0.167, 0.4921, 0.3409], ["O", "2i", 0.1862, 0.889, 0.5458], ["O", "2i", 0.2347, 0.1685, 0.9246], ["O", "2i", 0.2704, 0.0201, 0.2031], ["O", "2i", 0.2879, 0.2798, 0.6161], ["O", "2i", 0.4522, 0.7993, 0.9225], ["O", "2i", 0.4551, 0.3883, 0.7818]], "relaxed_in": "r²SCAN+rVV10", "starting_structure": "a measured one from the Crystallography Open Database"}, "values": {"mean_charges_e": {"Pb": 1.57, "Mo": 2.79, "Se": 2.11, "O": -1.03}, "charges_of_unlike_sites_e": {"O1": -1.15, "O2": -1.15, "O3": -1.13, "O4": -1.13, "O5": -1.13, "O6": -1.12, "O7": -1.05, "O8": -0.87, "O9": -0.9, "O10": -0.87, "O11": -0.87}, "mean_basin_volumes_Å3": {"Pb": 21.5, "Mo": 9.3, "Se": 14.8, "O": 14.6}}, "ground_state": {"method": "r²SCAN+rVV10", "program": "our DFT code", "energy_above_hull_meV_per_atom": 3, "magnetic_order": "none"}, "run_times": {"this_property": ["Our DFT code, r²SCAN+rVV10 single point with Bader charges (32 atoms, 100 k-points): 42 s on 16 vCPUs (AMD EPYC)."]}}